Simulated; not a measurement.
{"formula": "Li4Cr3Nb2V3O16", "space_group": "Cm", "property": "magnetic ground state among collinear orders", "method": {"name": "r²SCAN+U (U = 1 eV on Cr and 1 eV on V)", "program": "dft", "known_error": "On oxides and halides with a U in our tests, it told rightly whether a magnet has a net moment or is an antiferromagnet in 158 of 184, missed measured ordered moments by 0.3 μB on average, and gave an order to 10 of 11 that really have none. Its competing phases and elements may have used any of our builds. Put on one zero, their energies agreed within 0.13 meV per atom in nine of ten, but about one magnetic run in fifty ended in another state."}, "notes": ["The moments are spins alone, and a site's is that within a sphere whose radius is about 0.4 of its atom's shortest bond.", "A label such as Cr1 counts that element's sites, in the structure's order.", "In our tests on oxides, the gap in r²SCAN with a U missed measured ones by 0.5 eV on average, and was about as often too wide as too narrow."], "caution": "Some of these results are doubtful; see the notes after them.", "structure": {"cell": {"a": 10.21, "b": 5.887, "c": 9.554, "beta": 90.84}, "sites": [["Li", "2a", 0, 0, 0], ["Li", "2a", 0.0051, 0, 0.4996], ["Li", "2a", 0.3347, 0, 0.4073], ["Li", "2a", 0.6668, 0, 0.9105], ["Cr", "2a", 0.1745, 0, 0.7239], ["Cr", "4b", 0.0877, 0.2551, 0.2229], ["Nb", "2a", 0.3318, 0, 0.0031], ["Nb", "2a", 0.6672, 0, 0.5013], ["V", "2a", 0.8295, 0, 0.2269], ["V", "4b", 0.4166, 0.2429, 0.7243], ["O", "2a", 0.1672, 0, 0.1042], ["O", "2a", 0.3358, 0, 0.6141], ["O", "2a", 0.4817, 0, 0.8515], ["O", "2a", 0.5219, 0, 0.3465], ["O", "2a", 0.6682, 0, 0.1151], ["O", "2a", 0.8363, 0, 0.5987], ["O", "2a", 1.002, 0, 0.3133], ["O", "2a", 1.0041, 0, 0.813], ["O", "4b", 0.0885, 0.2497, 0.602], ["O", "4b", 0.2409, 0.2771, 0.352], ["O", "4b", 0.2595, 0.22, 0.8525], ["O", "4b", 0.4197, 0.2473, 0.1012]], "relaxed_in": "r²SCAN+U (U = 1 eV on Cr and 1 eV on V)", "starting_structure": "a calculated one from the Materials Project"}, "values": {"magnetic_order": "antiferromagnetic", "kind_of_order_is_decided_in_this_method": true, "net_moment_μB_per_formula_unit": 0.0, "site_moments_μB": {"Cr1": [2.37, -2.37], "Cr2": [2.4, -2.4], "V1": [1.46, -1.46], "V2": [1.48, -1.48], "O5": [0.03, -0.03]}, "list_of_orders": [{"order": "the ground state's order (spins opposed in none of the V2–V2 pairs at 2.86 Å, none of the Cr2–Cr2 pairs at 2.88 Å, all of the Cr2–V1 pairs at 2.89 Å, none of the Cr2–V2 pairs at 5.03 Å and none of the V1–V2 pairs at 5.05 Å)", "energy_meV_per_magnetic_atom": -18.9}, {"order": "spins opposed in none of the V2–V2 pairs at 2.86 Å, none of the Cr2–Cr2 pairs at 2.88 Å, all of the Cr2–V1 pairs at 2.89 Å, all of the Cr2–V2 pairs at 5.03 Å and none of the V1–V2 pairs at 5.05 Å", "energy_meV_per_magnetic_atom": -18.8}, {"order": "spins opposed in none of the V2–V2 pairs at 2.86 Å, none of the Cr2–Cr2 pairs at 2.88 Å, all of the Cr2–V1 pairs at 2.89 Å, none of the Cr2–V2 pairs at 5.03 Å and all of the V1–V2 pairs at 5.05 Å", "energy_meV_per_magnetic_atom": -18.8}, {"order": "Cr opposed to V (spins opposed in none of the V2–V2 pairs at 2.86 Å, none of the Cr2–Cr2 pairs at 2.88 Å, all of the Cr2–V1 pairs at 2.89 Å, all of the Cr2–V2 pairs at 5.03 Å and none of the V1–V2 pairs at 5.05 Å)", "energy_meV_per_magnetic_atom": -14.0}, {"order": "spins opposed in all of the V2–V2 pairs at 2.86 Å, all of the Cr2–Cr2 pairs at 2.88 Å, half of the Cr2–V1 pairs at 2.89 Å, all of the Cr2–V2 pairs at 5.03 Å and half of the V1–V2 pairs at 5.05 Å", "energy_meV_per_magnetic_atom": -6.7}, {"order": "parallel spins", "energy_meV_per_magnetic_atom": 0}]}, "ground_state": {"method": "r²SCAN+U", "program": "dft", "energy_above_hull_meV_per_atom": 6}, "notes_on_the_results": {"notes": ["By their coarse meshes of k-points, the list's energies can be several meV off.", "Spins are opposed in all of the Cr1–V2 pairs at 2.86 Å and in all of the Cr2–V1 pairs at 2.86 Å.", "This is the lowest state found from 46 collinear starts. The list's distances and energies, per Cr or V atom, are from rougher runs with fewer k-points, on the structure relaxed from parallel spins. With the two compared states relaxed and with the full k-points, this state lies 24 meV per Cr or V atom below parallel spins. The list leaves out further states, from −18.8 up.", "The electrons with a U may settle in several states, and this is the lowest that a search found in this cell. A run that starts from free atoms' orbitals, with high parallel spins, ends instead in another insulating state. That lies 4 meV per atom above the lowest state that a search of the orbitals finds, with both on a starting guess that a learned potential had relaxed and DFT hadn't."]}}